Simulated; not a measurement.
{"title": "The residual resistivity of TiSi2 (C54) with Pt on sites of Ti, 11.9 for each 100 of all its sites, which is 36% of its Ti sites", "composition, at.%": {"Ti": 21.4, "Si": 66.7, "Pt": 11.9}, "the perfect crystal": "TiSi2 (C54), Fddd (70)", "series": ["The residual resistivity of TiSi2 (C54) with Pt on sites of Ti", "The residual resistivity of TiSi2 (C54) with defects, about 12 for each 100 of all the crystal's sites", "The residual resistivity of silicides with Pt on sites of the other element, about 12 for each 100 of all the crystal's sites"], "method": "The Kubo–Greenwood formula, summed by our own script on the levels and velocities of plane-wave PAW DFT in VASP 6.6.1, in r²SCAN, PBEsol and LDA, all on structures that PBEsol relaxed at 400 eV on 2×2×2 k-points. Each method has one self-consistent run on each cell, on 8 other inequivalent k-points, at 400 eV, with a Gaussian smearing of 0.1 eV and the PBE PAW datasets Si, Ti_pv and Pt. The runs have no spin, and no moments were tried. A periodic cell conducts perfectly by itself, so each one's conductivity, as a mean over directions, was summed with an added scattering rate η of 0.1 to 0.5 eV (a Lorentzian's half width), and fitted to 1/(ρ + aη) + cη. The result is the cells' mean ρ, and the extrapolation is our own. The atoms are at rest, so it leaves out phonons, as well as grain boundaries, surfaces, spin–orbit coupling and localisation beyond the cell.", "structures found by": "Three supercells of different shapes each had 70 Ti and 140 Si sites. In each, 25 random Ti atoms were replaced by Pt. Each cell was shaken and relaxed on the learned potential PET-MAD, and PBEsol then relaxed its atoms and its cell. The disorder is frozen in, and wasn't annealed. We didn't calculate whether the crystal would hold so much, or would hold it in this form, so a real film may instead have other defects, clusters or a second phase.", "our tests": "We compared about 680 of our results with about 3 defects for each 100 sites, in PBEsol, with the dilute limit by another method and program, which they needn't match exactly. In hosts with ample carriers, about 530 defects with no spin gave a median of 0.99 times that limit, with four fifths between 0.78 and 1.22 times, and all between 0.3 and 2.5. Another 70 weak scatterers, whose limit is under 5 µΩ·cm, gave 0.8 to 2.3 times, and 34 that were run with spin 0.2 to 1.9. In semimetals and other hosts with few carriers, 46 gave 0.1 to 3.3 times. That leaves out the cases that we call unresolved and ten whose guests lay in another place, and no larger amount was compared. The functionals share these errors, so their spread is no bound on them.", "lab check": "This method narrowly passed its lab check on crystals. r²SCAN (or PBEsol, for three with moments) was off by a factor of 1.32 on average, where our limit for passing is 1.35, against the measured residual resistivities of 21 crystals with 2 to 26% of vacancies or solutes. It gave 0.6 to 1.3 times the measured value, but 3.5 times for one nitride whose perfect crystal is unstable. It put in the right order all ten pairs that differ only in amount, and whose measured values differ by over 20%. None had interstitials or exchanged atoms, and none was of NiAl, TiN, Ru, Mo, Rh or Ir.", "doubts": ["Some of these results are doubtful; see the notes after them."], "results": {"r²SCAN": {"the residual resistivity, in µΩ·cm": 223, "the same from each cell alone, µΩ·cm": [243, 225, 201], "the same from η of 0.2 to 0.6 eV, µΩ·cm": 221, "the same for the perfect crystal, which should give zero, µΩ·cm": 1.1, "states at the Fermi level, per eV and atom": 0.31, "the perfect crystal's states there": 0.36}, "PBEsol": {"the residual resistivity, in µΩ·cm": 217, "the same from each cell alone, µΩ·cm": [234, 220, 198], "the same from η of 0.2 to 0.6 eV, µΩ·cm": 215, "the same for the perfect crystal, which should give zero, µΩ·cm": 1.4, "states at the Fermi level, per eV and atom": 0.35, "the perfect crystal's states there": 0.39}, "LDA": {"the residual resistivity, in µΩ·cm": 218, "the same from each cell alone, µΩ·cm": [234, 220, 200], "the same from η of 0.2 to 0.6 eV, µΩ·cm": 215, "the same for the perfect crystal, which should give zero, µΩ·cm": 1.4, "states at the Fermi level, per eV and atom": 0.35, "the perfect crystal's states there": 0.4}}, "the methods' range, as % of their mean": 3, "the resistivity over the number of defects for each 100 of all the sites, µΩ·cm": {"r²SCAN": 19, "PBEsol": 18, "LDA": 18}, "each element's rough share of the states at the Fermi level within the atoms' spheres, in r²SCAN, %": {"Ti": 57, "Si": 24, "Pt": 18}, "the relaxed cells, in PBEsol": {"density, g/cm³": 6.15, "the perfect crystal's density, g/cm³": 4.18, "swelling over the perfect crystal with as many sites, % by volume (unsure by 0.5 points or more)": 2.3, "the largest principal strain of any cell against the perfect crystal, at equal volumes, % (unsure by up to 2 points)": 3.5, "rms move of the atoms from their sites, Å": 0.31, "shortest and typical distance from an atom of the first element to the nearest of the second, Å": {"Pt–Pt": [2.86, 3.68], "Pt–Ti": [2.77, 2.97], "Pt–Si": [2.32, 2.44], "Ti–Ti": [3.05, 3.16], "Ti–Si": [2.42, 2.53], "Si–Si": [2.33, 2.47]}}, "the first cell": {"vectors, Å": [[-4.536, -12.423, 4.226], [4.707, 4.262, 13.236], [-11.615, 8.442, 4.384]], "atoms, Å": [["Si", -10.56, 9.08, 7.06], ["Si", -3.23, -9.4, 6.75], ["Si", -13.94, -2.38, 13.17], ["Si", -2.28, -5.33, 8.81], ["Si", -3.38, -3.26, 6.56], ["Si", -3.43, -0.5, 6.56], ["Si", -2.26, -2.68, 8.7], ["Si", -2.12, 2.85, 8.87], ["Si", -0.97, 0.82, 6.56], ["Si", -0.58, 3.24, 6.72], ["Si", 0.1, 1.18, 8.96], ["Si", -4.56, -5.12, 13.14], ["Si", -3.72, -7.19, 11.04], ["Si", -3.44, -4.69, 10.89], ["Si", -2.25, -6.93, 13.16], ["Si", -2.28, -1.25, 13.03], ["Si", -1.13, -3.36, 10.85], ["Si", -1.15, -0.59, 10.88], ["Si", 0.17, -2.75, 12.99], ["Si", 0.05, 2.94, 13.28], ["Si", 1.19, 0.75, 11.12], ["Si", 1.24, 3.32, 11.17], ["Si", 2.37, 1.41, 13.35], ["Si", -2.03, -5.58, 17.33], ["Si", -0.99, -7.44, 15.33], ["Si", -1.05, -4.78, 15.15], ["Si", -4.38, -11.25, 4.22], ["Si", -4.56, -5.42, 4.25], ["Si", 1.41, -3.17, 15.19], ["Si", 1.3, -0.58, 15.31], ["Si", -2.25, -6.8, 4.31], ["Si", -2.53, -1.44, 4.47], ["Si", -1.17, -3.3, 2.33], ["Si", -1.1, -0.8, 2.13], ["Si", -11.47, 5.68, 8.8], ["Si", -4.88, -9.02, 8.49], ["Si", -5.76, 1.4, 6.6], ["Si", -4.87, 4.1, 6.77], ["Si", -4.54, 1.38, 8.73], ["Si", -9.34, -5.15, 13.14], ["Si", -7.01, -7.74, 10.26], ["Si", -8.27, -4.72, 10.84], ["Si", -2.29, 5.63, 8.86], ["Si", -6.85, -1.24, 12.98], ["Si", -5.79, -3.12, 10.87], ["Si", -5.78, -0.56, 10.86], ["Si", -4.6, -2.66, 13.02], ["Si", -4.61, 2.92, 13.21], ["Si", -3.39, 0.84, 10.93], ["Si", -3.3, 3.34, 11.14], ["Si", -2.38, 1.48, 13.18], ["Si", -2.36, 7.03, 13.24], ["Si", -1.17, 5.15, 11.13], ["Si", -5.73, -4.78, 15.23], ["Si", 0.12, 5.36, 13.18], ["Si", -4.67, -1.17, 17.37], ["Si", -3.34, -3.18, 15.13], ["Si", -3.43, -0.63, 15.13], ["Si", -2.19, -2.53, 17.31], ["Si", -6.97, -1.09, 4.34], ["Si", -1.13, 0.9, 15.44], ["Si", -1.08, 3.37, 15.43], ["Si", -4.72, -2.86, 4.46], ["Si", -4.79, 2.74, 4.41], ["Si", -3.39, 0.59, 2.22], ["Si", -8.26, -9.2, 5.94], ["Si", -2.35, 1.41, 4.28], ["Si", -6.97, -5.13, 8.56], ["Si", -5.71, -7.57, 6.24], ["Si", -5.58, -5.18, 6.52], ["Si", -4.48, -6.61, 8.38], ["Si", -4.6, -1.13, 8.73], ["Si", -7.95, 5.26, 6.5], ["Si", -12.87, -4.17, 10.66], ["Si", -6.56, 5.79, 8.45], ["Si", -11.75, -1.08, 13.13], ["Si", -10.52, -3.15, 10.9], ["Si", -10.28, -0.49, 10.74], ["Si", -9.18, -2.52, 13.09], ["Si", -9.22, 3.12, 13.11], ["Si", -8.05, 0.97, 10.87], ["Si", -8.01, 3.48, 11.01], ["Si", -6.87, 1.5, 13.12], ["Si", -6.92, 7.22, 13.4], ["Si", -5.74, 5.03, 11.13], ["Si", -5.77, 7.64, 11.14], ["Si", -4.52, 5.47, 13.13], ["Si", -9.19, -1.24, 17.48], ["Si", -8.07, -3.21, 15.24], ["Si", -8.06, -0.49, 15.19], ["Si", -6.91, -2.74, 17.35], ["Si", -6.88, 3.15, 17.54], ["Si", -5.79, 0.82, 15.27], ["Si", -5.74, 3.33, 15.38], ["Si", -4.57, 1.64, 17.53], ["Si", -8.85, 2.69, 4.74], ["Si", -3.41, 4.83, 15.34], ["Si", -3.49, 7.69, 15.42], ["Si", -6.95, 1.4, 4.26], ["Si", -11.52, -5.31, 8.41], ["Si", -5.65, -3.08, 19.52], ["Si", -10.31, -4.82, 6.4], ["Si", -9.1, -7.04, 8.31], ["Si", -9.24, -1.11, 8.6], ["Si", -8.02, -3.34, 6.41], ["Si", -8.09, -0.59, 6.5], ["Si", -6.92, -2.67, 8.67], ["Si", -6.71, 3.23, 8.98], ["Si", -12.68, 0.97, 10.92], ["Si", -0.92, -4.63, 6.49], ["Si", -11.64, 1.6, 13.08], ["Si", 0.07, -1.2, 8.57], ["Si", -10.31, 5.13, 10.99], ["Si", -10.35, 7.78, 10.78], ["Si", -9.21, 5.58, 13.35], ["Si", 2.4, 2.78, 9.0], ["Si", -7.95, 9.15, 11.25], ["Si", -12.69, -0.52, 15.37], ["Si", -6.92, 9.75, 13.33], ["Si", 0.02, -5.5, 13.04], ["Si", -10.35, 0.84, 15.33], ["Si", -10.46, 3.29, 15.18], ["Si", -9.3, 1.37, 17.5], ["Si", -8.96, 6.44, 17.35], ["Si", -7.91, 4.96, 15.46], ["Si", -8.18, 7.81, 15.58], ["Si", -6.44, 6.29, 17.62], ["Si", -6.89, 11.36, 17.66], ["Si", -5.79, 9.16, 15.54], ["Si", -10.36, -0.76, 19.56], ["Si", -9.13, 5.46, 4.38], ["Si", -14.07, -0.86, 8.62], ["Si", -8.03, 1.26, 19.66], ["Si", -12.81, -0.48, 6.48], ["Si", -11.52, -2.7, 8.56], ["Si", -11.55, 3.03, 8.78], ["Si", -10.51, 0.84, 6.43], ["Si", -10.28, 3.67, 6.82], ["Si", -9.22, 1.49, 8.72], ["Si", -8.81, 7.23, 8.97], ["Ti", -1.18, -6.23, 10.92], ["Ti", -2.41, -8.19, 8.9], ["Ti", -1.07, 2.11, 11.06], ["Ti", -2.23, 0.12, 8.69], ["Ti", -3.36, -6.03, 15.28], ["Ti", -0.99, -1.94, 15.15], ["Ti", -2.21, -4.02, 13.03], ["Ti", -3.5, -2.09, 2.26], ["Ti", -5.62, -10.31, 6.27], ["Ti", 2.41, 4.18, 13.26], ["Ti", -1.08, -1.98, 6.54], ["Ti", -2.33, -4.07, 4.38], ["Ti", -3.46, 6.41, 11.02], ["Ti", -5.77, -1.84, 15.2], ["Ti", -6.98, -4.0, 13.07], ["Ti", -3.41, 2.19, 15.39], ["Ti", -4.62, 0.12, 13.06], ["Ti", -2.24, 4.21, 13.24], ["Ti", -8.01, -6.1, 6.25], ["Ti", -3.18, 2.23, 6.58], ["Ti", -4.69, 0.12, 4.43], ["Ti", -3.42, -1.93, 10.86], ["Ti", -4.64, -4.03, 8.66], ["Ti", -10.36, -1.84, 15.33], ["Ti", -8.06, 2.15, 15.29], ["Ti", -6.91, 4.19, 13.27], ["Ti", -7.97, -2.07, 19.58], ["Ti", -4.61, 8.4, 13.24], ["Ti", -10.39, -1.92, 6.43], ["Ti", -4.59, 4.35, 17.5], ["Ti", -6.91, 4.13, 4.21], ["Ti", -8.14, -1.93, 10.81], ["Ti", -9.28, -3.92, 8.61], ["Ti", -5.71, 2.16, 11.0], ["Ti", -6.9, 0.25, 8.67], ["Ti", 0.07, -4.1, 8.72], ["Ti", -8.1, 10.45, 15.54], ["Ti", -9.22, 8.38, 13.33], ["Ti", -10.32, 2.36, 19.66], ["Ti", -11.53, 0.15, 17.53], ["Ti", -12.65, 2.39, 6.53], ["Ti", -10.22, 6.54, 6.66], ["Ti", -10.36, 2.3, 10.93], ["Ti", -11.57, 0.34, 8.63], ["Ti", -8.97, 4.65, 8.85], ["Pt", 0.04, 4.24, 9.21], ["Pt", -0.1, 0.27, 13.3], ["Pt", -2.95, -5.93, 6.54], ["Pt", -4.74, -8.1, 3.98], ["Pt", 1.47, 1.8, 6.9], ["Pt", -0.45, -0.2, 4.39], ["Pt", -4.41, 4.2, 9.2], ["Pt", -1.12, 6.12, 15.27], ["Pt", -4.51, -3.76, 17.24], ["Pt", -5.76, -1.85, 6.57], ["Pt", -2.53, 0.09, 17.31], ["Pt", -5.94, -5.71, 10.98], ["Pt", -7.22, -8.5, 7.97], ["Pt", -11.46, -3.54, 13.26], ["Pt", -9.41, 0.17, 12.98], ["Pt", -5.64, 6.18, 15.18], ["Pt", -6.92, 0.25, 17.72], ["Pt", -7.92, 2.73, 7.02], ["Pt", -10.24, -6.23, 10.21], ["Pt", 0.94, -1.95, 10.71], ["Pt", -9.24, 3.89, 17.25], ["Pt", -6.64, 8.84, 18.08], ["Pt", -12.51, -1.55, 10.45], ["Pt", -13.77, -4.33, 8.23], ["Pt", -7.93, 6.23, 11.38]]}, "notes_on_the_results": {"doubts": ["In the relaxation up to 13 of a cell's atoms on sites moved by over 0.6 Å, so many of its defects may have changed their form, and the name says only how they began.", "A cell changed its shape by 3%, which a film's surroundings might not allow."]}, "run_times": ["relaxations with the learned potential PET-MAD, and not DFT, 4 runs (210 atoms): 32 to 157 s each on 4 vCPUs (AMD EPYC, Intel Xeon).", "PBEsol relaxation, in VASP, 10 runs (210 atoms): 601 to 7,355 s each on 32 vCPUs (AMD EPYC, Intel Xeon).", "r²SCAN single point with optical matrix elements, in VASP, 6 runs (210 atoms): 2,731 to 3,078 s each on 32 vCPUs (AMD EPYC).", "PBEsol single point with optical matrix elements, in VASP, 6 runs (210 atoms): 1,251 to 2,706 s each on 32 vCPUs (AMD EPYC, Intel Xeon).", "LDA single point with optical matrix elements, in VASP, 6 runs (210 atoms): 875 to 3,024 s each on 32 vCPUs (AMD EPYC, Intel Xeon)."]}